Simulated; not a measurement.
{"formula": "CrNi14Cu", "space_group": "P4/mmm", "property": "magnetic ground state among collinear orders", "method": {"name": "r²SCAN", "program": "dft", "known_error": "On metals of V to Ni other than oxides and halides in our tests, it told rightly whether a magnet has a net moment or is an antiferromagnet in 82 of 96, made strong magnets' net moments 14% too large on average, and gave moments to 13 of 22 that have no magnetic order. Its competing phases and elements may have used any of our builds. Put on one zero, their energies agreed within 0.13 meV per atom in nine of ten, but about one magnetic run in fifty ended in another state."}, "notes": ["The moments are spins alone, and a site's is that within a sphere whose radius is about 0.4 of its atom's shortest bond.", "A label such as Ni1 counts that element's sites, in the structure's order.", "Moments that are too large can reverse the polarisation's sign, as they do in iron.", "r²SCAN puts the magnetic metals Cr, Fe and Co too low in energy beside many of their compounds, so one that has been made can seem unstable, most of all where that element is among its competing phases.", "In our tests r²SCAN made most magnetic metals' net moments too large, a few by over half. A weak moment can be several times too large, and even a large one may not be real."], "caution": "Some of these results are doubtful; see the notes after them.", "structure": {"cell": {"a": 4.945, "c": 7.007}, "sites": [["Cr", "1a", 0, 0, 0], ["Ni", "1b", 0, 0, 0.5], ["Ni", "1d", 0.5, 0.5, 0.5], ["Ni", "2e", 0, 0.5, 0.5], ["Ni", "2f", 0, 0.5, 0], ["Ni", "8r", 0.2501, 0.2501, 0.254], ["Cu", "1c", 0.5, 0.5, 0]], "relaxed_in": "r²SCAN", "starting_structure": "a calculated one from the Alexandria database"}, "values": {"magnetic_order": "ferrimagnetic", "kind_of_order_is_decided_in_this_method": false, "net_moment_μB_per_formula_unit": 5.72, "magnetisation_T": 0.39, "site_moments_μB": {"Cr": -2.62, "Ni1": 0.93, "Ni2": 0.82, "Ni3": 0.76, "Ni4": 0.43, "Ni5": 0.65}, "spin_polarisation_at_fermi_level_percent": -69, "list_of_orders": [{"order": "parallel spins on Cr with Ni1, Ni2, Ni3, Ni4 and Ni5 opposed", "energy_meV_per_magnetic_atom": -0.6}, {"order": "the ground state's order (spins opposed in all of the Cr–Ni1 pairs at 3.49 Å, none of the Cr–Cr pairs at 4.96 Å and none at 6.99 Å)", "energy_meV_per_magnetic_atom": -0.6}, {"order": "parallel spins", "energy_meV_per_magnetic_atom": 0}]}, "ground_state": {"method": "r²SCAN", "program": "dft", "energy_above_hull_meV_per_atom": 34}, "notes_on_the_results": {"notes": ["By their coarse meshes of k-points, the list's energies can be several meV off.", "The polarisation is averaged over about 0.1 eV, and is negative since it favours the minority spin.", "The magnetic order is undecided, since the lowest states are too close to rank with confidence. One of them has a net moment of 12.1 μB per formula unit, and the values are for another. Spins are parallel out to 2.47 Å, and opposed in all of the Cr–Ni5 pairs at 2.50 Å and in none of the Ni5–Ni5 pairs at 3.45 Å. That leaves out the Ni atoms with smaller moments.", "This is the lowest state found from 13 collinear starts. The list's distances and energies, per magnetic atom, are from rougher runs with fewer k-points, on the structure relaxed from parallel spins. With the two compared states relaxed and with the full k-points, this state lies 0.4 meV per magnetic atom below the state that is the list's zero. The list leaves out further states, from +12.3 up. The atoms that count as magnetic here are all of the Cr and 6/7 of the Ni."]}}